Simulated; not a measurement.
{"material": "amorphous SiO₂/largely crystalline HfO₂ with an oxide layer of 75% Ba and 25% Eu", "family": "dipole layers between amorphous silica and largely crystalline hafnia", "design": {"dopant": "Eu", "codopant": "Ba", "share": 75}, "added_cations_1e14_per_cm2": {"Ba": 5.44, "Eu": 1.81}, "method": "Learned potentials made this structure. NEP89 quenched the two films, and PET-MAD relaxed them, and then, with every mass set to 25 u, melted the middle of the stack at 5000 K, held it at 3200 K for 4.5 ps, cooled it to 1400 K in 9 ps and then to 100 K, and relaxed it. r²SCAN in VASP at 420 eV (PAW, Γ point, dipole correction) then relaxed it for up to 12 steps, towards 0.12 eV/Å. Atoms tagged 0 stayed where the potentials put them, and those tagged 2 moved as one body. A threshold shift is the vacuum step of a blank, which is the same stack with a layer of HfO₂, less this stack's. The learned potential is poor for open 4f shells, so it melted Y in place of Eu, and only the DFT relaxation tells the two apart. There Eu is trivalent, with its 4f electrons held in the core, so their levels are left out of the gap. Our DFT code has no PAW file of Eu, Gd or Yb with 4f in the core, so VASP calculated these cells. The undoped ones are our DFT code's.", "check_against_measurements": "This method missed its check: for six elements, differences between mean shifts were 0.32 V off, where 0.25 was allowed and predicting no change gives 0.44. That supports a large change's direction, and not its size. The other quantities are unchecked. No measured shift was compared for Ba. No measured shift was compared for Eu.", "limits": "There is no silicon channel, gate metal or fixed charge, and the layer was put at the interface by hand. The potentials have no explicit long-range electrostatics. PET-MAD's energies favour large dipoles more than r²SCAN's do, so it probably exaggerates differences between layers. The slab's free faces can set its gap. The melt's height is fixed by an assumed volume for each oxide, which the added thickness mostly repeats.", "note": "This is one small glass. Its step scatters from glass to glass by 0.6 to 1.2 V, depending on the layer, so only the mean of many is a prediction. A state's shares are of its weight inside VASP's PAW spheres, and another division would give other shares.", "zero_of_the_shifts": "The blank only adds HfO₂ to HfO₂, which should shift nothing, yet its vacuum step lies 0.26 ± 0.05 V from that of the stack with no layer, for an unknown cause. So the zero of these shifts is unsure by about that much, and those from the blank were mostly more negative than the measured ones.", "threshold_shift_of_all_cells_V": {"mean": -1.198, "standard_error": 0.086, "cells": 127, "mean_from_the_stack_with_no_layer": -0.934}, "r2SCAN": {"vacuum_step_hafnia_less_silica_eV": -1.144, "slab_gap_eV": 3.908, "highest_filled_state_shares": {"O": 0.92, "Si": 0.0, "Hf": 0.06, "Ba": 0.01, "Eu": 0.02}, "lowest_empty_state_shares": {"O": 0.14, "Si": 0.0, "Hf": 0.85, "Ba": 0.0, "Eu": 0.01}, "threshold_shift_V": -0.697, "largest_force_left_eV_per_angstrom": 0.56, "dopants": {"Ba": {"effective_coordination_number": 5.37, "oxygen_bond_angstrom": 2.724, "share_of_its_oxygens_on_Si": 0.7, "share_of_its_oxygens_on_Hf": 0.48}, "Eu": {"effective_coordination_number": 6.15, "oxygen_bond_angstrom": 2.381, "share_of_its_oxygens_on_Si": 0.21, "share_of_its_oxygens_on_Hf": 0.86}}, "Si_O_Si_bridges": 40, "oxygens_on_one_Si": 16, "O_O_bonds": 0}, "structure_from_the_learned_potentials": {"cell_angstrom": [10.5, 10.5, 30.0], "elements": "O Si O Si O O Si Si O Si O Si O O O O Si O O O O Si Si O O O Si O O O O O Si O O O O Si O O O O Si O O Si Si Si O O O Si O O Si O O O O O O Si Si O O O O O Si Si Si Si O Hf O O Hf O O O Hf Hf O O O Hf O Hf O Hf O O Hf O O O O Hf O O O O O Hf Hf O O Hf Hf O O Hf Hf O Hf O O Hf O O O O O O O O Hf O Hf O Hf O O O O O O Hf O O O Hf Hf Hf Ba O O Ba Ba Ba Eu O O Ba O O Ba O O O Eu", "tags": "00111000011111000101011110011001010101110110101111110011011000000000001111222222211212111121222212111111212122222222212111122221112212121111211111111111111111111", "positions_angstrom": [[10.264, 2.8, 5.653], [2.263, 7.018, 7.198], [5.459, 6.353, 15.503], [8.891, 1.213, 13.929], [8.084, 4.709, 15.544], [3.798, 2.827, 8.443], [10.419, 5.594, 7.693], [8.931, 3.667, 6.162], [3.517, 6.931, 6.195], [4.448, 5.939, 14.309], [6.059, 2.191, 9.745], [4.417, 2.617, 9.921], [7.964, 7.901, 15.585], [6.24, 10.226, 11.088], [2.628, 7.058, 8.778], [5.298, 7.05, 8.019], [6.586, 6.3, 8.611], [8.996, 1.255, 12.341], [7.691, 7.498, 8.676], [9.06, 6.459, 10.873], [1.378, 5.684, 7.015], [10.209, 1.718, 11.37], [7.283, 3.25, 15.518], [3.289, 6.981, 13.882], [9.313, 2.287, 10.099], [4.754, 1.205, 6.501], [3.985, 2.627, 6.838], [9.475, 0.331, 19.056], [0.706, 2.807, 11.896], [5.816, 10.239, 8.472], [1.142, 0.468, 6.284], [8.668, 10.15, 14.326], [9.658, 3.0, 8.724], [0.533, 0.293, 11.115], [2.437, 2.69, 6.29], [3.622, 6.52, 11.047], [10.167, 6.987, 8.47], [8.696, 9.327, 15.771], [3.964, 3.64, 11.026], [7.835, 10.249, 16.769], [7.506, 3.908, 5.376], [1.594, 8.38, 10.781], [5.647, 0.593, 9.853], [3.308, 9.922, 7.594], [2.412, 1.589, 14.626], [5.055, 7.336, 6.431], [0.531, 9.515, 10.14], [9.061, 7.419, 9.617], [5.294, 5.454, 12.888], [8.122, 2.699, 16.83], [9.536, 8.92, 10.059], [5.213, 6.298, 11.461], [1.452, 8.335, 6.69], [1.031, 9.946, 8.69], [3.018, 7.781, 10.18], [4.089, 1.02, 10.282], [5.306, 8.948, 6.208], [6.096, 5.831, 10.155], [3.448, 4.723, 14.858], [5.923, 6.235, 5.566], [10.247, 4.506, 8.876], [1.723, 9.815, 7.268], [6.281, 4.722, 6.137], [6.855, 5.044, 7.626], [4.933, 3.802, 6.209], [8.547, 2.899, 7.545], [9.44, 5.187, 6.472], [0.447, 2.175, 8.138], [0.943, 2.064, 6.569], [4.836, 10.209, 7.166], [5.1, 9.222, 11.728], [1.123, 2.125, 15.403], [6.051, 8.154, 18.394], [0.608, 7.663, 17.392], [0.641, 6.331, 24.561], [0.636, 8.773, 24.622], [9.391, 2.385, 24.199], [2.387, 6.38, 22.602], [4.137, 6.33, 24.559], [2.388, 1.133, 22.618], [2.387, 7.626, 24.191], [9.682, 4.258, 17.012], [9.67, 7.989, 18.874], [9.387, 9.105, 22.809], [4.636, 2.368, 20.686], [5.89, 2.385, 24.2], [2.637, 2.362, 18.861], [5.865, 0.921, 20.458], [4.334, 9.855, 12.964], [2.144, 6.115, 20.289], [5.885, 6.384, 22.601], [0.845, 2.15, 20.644], [0.64, 4.967, 23.084], [2.388, 3.851, 22.803], [7.639, 8.773, 24.624], [0.638, 3.529, 24.618], [7.463, 2.114, 19.912], [9.388, 7.629, 24.192], [0.6, 10.112, 21.026], [10.061, 2.926, 18.487], [7.663, 2.241, 14.283], [3.71, 7.545, 20.204], [1.742, 6.171, 18.393], [9.244, 6.178, 20.24], [4.138, 10.219, 23.1], [7.826, 7.566, 20.592], [9.391, 6.381, 22.605], [1.7, 5.898, 15.038], [7.639, 10.221, 23.102], [5.89, 3.855, 22.805], [7.64, 1.087, 24.577], [2.389, 2.382, 24.2], [0.638, 10.219, 23.101], [9.392, 3.851, 22.801], [7.642, 4.967, 23.081], [0.642, 1.086, 24.577], [4.136, 8.771, 24.62], [2.762, 2.776, 20.826], [4.14, 1.085, 24.576], [0.45, 4.986, 20.902], [3.492, 4.691, 20.77], [5.72, 3.234, 15.676], [10.238, 9.079, 16.19], [5.889, 9.109, 22.813], [7.642, 3.53, 24.615], [5.889, 1.137, 22.618], [5.888, 7.627, 24.191], [5.9, 0.701, 18.445], [9.305, 9.286, 20.373], [8.031, 4.814, 20.966], [4.138, 4.967, 23.083], [2.387, 9.106, 22.809], [5.87, 5.621, 18.832], [9.389, 1.132, 22.619], [0.602, 6.164, 13.508], [7.636, 6.332, 24.555], [0.93, 7.67, 20.689], [0.936, 1.258, 18.729], [8.819, 5.469, 18.349], [1.991, 9.805, 18.668], [4.138, 3.528, 24.616], [7.859, 1.185, 18.127], [2.378, 9.156, 20.496], [5.825, 7.116, 20.018], [1.958, 9.311, 13.793], [4.133, 8.904, 10.39], [4.124, 10.179, 20.95], [8.488, 6.536, 13.374], [4.201, 3.979, 17.599], [4.421, 2.359, 13.328], [9.32, 2.898, 20.694], [2.099, 7.684, 16.045], [1.027, 1.299, 16.787], [4.376, 9.539, 17.196], [10.484, 6.094, 16.333], [0.932, 3.755, 15.792], [1.301, 5.031, 11.23], [10.231, 1.757, 14.618], [5.822, 7.753, 11.961], [7.584, 10.188, 20.992], [7.002, 6.558, 17.036]]}, "structure_after_r2SCAN": {"cell_angstrom": [10.5, 10.5, 30.0], "elements": "O Si O Si O O Si Si O Si O Si O O O O Si O O O O Si Si O O O Si O O O O O Si O O O O Si O O O O Si O O Si Si Si O O O Si O O Si O O O O O O Si Si O O O O O Si Si Si Si O Hf O O Hf O O O Hf Hf O O O Hf O Hf O Hf O O Hf O O O O Hf O O O O O Hf Hf O O Hf Hf O O Hf Hf O Hf O O Hf O O O O O O O O Hf O Hf O Hf O O O O O O Hf O O O Hf Hf Hf Ba O O Ba Ba Ba Eu O O Ba O O Ba O O O Eu", "tags": "00111000011111000101011110011001010101110110101111110011011000000000001111222222211212111121222212111111212122222222212111122221112212121111211111111111111111111", "positions_angstrom": [[10.264, 2.8, 5.653], [2.263, 7.018, 7.198], [5.419, 5.684, 15.484], [8.72, 0.524, 13.801], [7.945, 3.676, 15.237], [3.798, 2.827, 8.443], [10.419, 5.594, 7.693], [8.931, 3.667, 6.162], [3.517, 6.931, 6.195], [4.476, 5.463, 14.181], [5.998, 2.118, 9.825], [4.362, 2.524, 9.918], [8.0, 6.956, 14.965], [6.161, 10.186, 11.166], [2.628, 7.058, 8.778], [5.298, 7.05, 8.019], [6.586, 6.3, 8.611], [8.905, 0.913, 12.257], [7.691, 7.498, 8.676], [9.023, 6.384, 10.813], [1.378, 5.684, 7.015], [10.05, 1.667, 11.4], [6.987, 2.324, 15.343], [3.462, 6.691, 13.976], [9.249, 2.263, 10.072], [4.754, 1.205, 6.501], [3.985, 2.627, 6.838], [9.194, -0.713, 18.589], [0.22, 2.901, 12.105], [5.816, 10.239, 8.472], [1.142, 0.468, 6.284], [8.922, 9.417, 14.003], [9.658, 3.0, 8.724], [0.548, 0.404, 11.019], [2.437, 2.69, 6.29], [3.627, 6.472, 11.048], [10.167, 6.987, 8.47], [8.671, 8.38, 15.31], [3.804, 3.474, 11.036], [7.607, 9.212, 16.213], [7.506, 3.908, 5.376], [1.62, 8.412, 10.788], [5.597, 0.508, 9.891], [3.308, 9.922, 7.594], [1.885, 0.945, 13.763], [5.055, 7.336, 6.431], [0.544, 9.551, 10.151], [9.065, 7.414, 9.622], [5.368, 5.23, 12.748], [7.684, 1.758, 16.708], [9.568, 8.9, 10.097], [5.236, 6.213, 11.436], [1.452, 8.335, 6.69], [1.031, 9.946, 8.69], [3.022, 7.75, 10.191], [4.009, 0.92, 10.222], [5.306, 8.948, 6.208], [6.081, 5.751, 10.106], [3.42, 4.205, 14.443], [5.923, 6.235, 5.566], [10.247, 4.506, 8.876], [1.723, 9.815, 7.268], [6.281, 4.722, 6.137], [6.855, 5.044, 7.626], [4.933, 3.802, 6.209], [8.547, 2.899, 7.545], [9.44, 5.187, 6.472], [0.447, 2.175, 8.138], [0.943, 2.064, 6.569], [4.836, 10.209, 7.166], [5.094, 9.069, 11.762], [0.969, 1.387, 14.966], [5.86, 7.236, 18.156], [0.445, 6.737, 17.276], [0.363, 5.099, 24.073], [0.358, 7.541, 24.134], [9.112, 1.153, 23.711], [2.109, 5.148, 22.114], [3.858, 5.098, 24.071], [2.11, -0.099, 22.13], [2.109, 6.394, 23.703], [9.597, 3.228, 16.511], [9.044, 6.925, 18.215], [9.109, 7.873, 22.321], [4.337, 1.127, 20.326], [5.612, 1.153, 23.712], [2.456, 1.187, 18.384], [5.572, -0.288, 19.965], [4.266, 9.564, 13.015], [1.893, 4.899, 19.783], [5.606, 5.152, 22.113], [0.631, 0.804, 20.069], [0.362, 3.736, 22.596], [2.11, 2.619, 22.314], [7.361, 7.541, 24.136], [0.36, 2.298, 24.13], [7.144, 0.895, 19.492], [9.11, 6.397, 23.704], [0.304, 8.775, 20.589], [10.034, 1.772, 17.839], [7.287, 1.178, 14.199], [3.383, 6.356, 19.861], [1.734, 4.966, 17.859], [8.987, 5.016, 19.883], [3.86, 8.988, 22.612], [7.601, 6.412, 20.246], [9.113, 5.149, 22.117], [1.653, 5.183, 14.911], [7.361, 8.989, 22.614], [5.612, 2.624, 22.317], [7.361, -0.144, 24.089], [2.11, 1.151, 23.712], [0.36, 8.988, 22.613], [9.114, 2.619, 22.312], [7.363, 3.735, 22.593], [0.363, -0.146, 24.089], [3.858, 7.539, 24.132], [2.483, 1.546, 20.344], [3.861, -0.147, 24.088], [0.22, 3.769, 20.453], [3.202, 3.469, 20.253], [5.427, 2.492, 15.378], [10.133, 8.135, 15.983], [5.611, 7.877, 22.324], [7.364, 2.298, 24.127], [5.611, -0.095, 22.13], [5.609, 6.395, 23.703], [5.572, -0.426, 17.941], [8.979, 8.158, 19.827], [7.78, 3.63, 20.532], [3.86, 3.735, 22.595], [2.109, 7.874, 22.321], [5.795, 4.67, 18.537], [9.111, -0.1, 22.131], [0.778, 5.693, 13.331], [7.358, 5.101, 24.067], [0.494, 6.413, 19.809], [0.757, 0.158, 18.082], [8.797, 4.242, 18.026], [1.564, 8.543, 18.196], [3.859, 2.296, 24.128], [7.486, 0.046, 17.661], [2.112, 7.988, 20.006], [5.594, 6.123, 19.708], [1.678, 8.65, 13.768], [4.186, 8.824, 10.366], [3.815, 8.97, 20.469], [8.675, 5.31, 13.067], [4.018, 3.122, 17.374], [4.172, 1.752, 13.141], [9.107, 1.707, 20.106], [1.94, 6.86, 15.956], [1.21, 0.272, 16.138], [4.431, 8.202, 16.259], [10.323, 5.181, 16.045], [1.023, 2.951, 15.521], [1.524, 4.724, 11.071], [9.792, 1.339, 14.747], [5.858, 7.635, 11.936], [7.278, 8.995, 20.513], [7.201, 5.794, 16.88]]}, "run_times": ["melt and quench of 2 cells with the learned potential PET-MAD, 64 runs (161 atoms): 1,944 to 5,264 s each on 4 vCPUs (AMD EPYC, Intel Xeon).", "r²SCAN relaxation in VASP, 128 runs (161 atoms): 1,142 to 6,429 s each on 16 vCPUs (AMD EPYC, Intel Xeon).", "HSE06 single point in VASP, 4 runs (161 atoms): 1,401 to 2,580 s each on 16 vCPUs (AMD EPYC)."]}